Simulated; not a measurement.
{"formula": "CaLaMg2Co", "space_group": "P4/mmm", "property": "Bader charges", "method": {"name": "r²SCAN, with Bader's analysis of the density", "program": "our DFT code", "known_error": "In our tests on over 100 crystals, our DFT code's and VASP's mean charges of an element differed by 0.01 e in the median, and by about 0.3 e at most, in perchlorates, where our DFT code's match a calculation with all the electrons."}, "notes": ["A Bader charge is not an oxidation state: in a salt it's usually smaller, and in an alloy it also counts how the atoms share the space.", "Our own script averages the atoms' charges, and gives any maximum of the density on a bond between two like atoms of a non-metal or metalloid to those atoms.", "Electrons between the atoms, as in an electride, count as an atom's unless the density has a maximum there.", "The remaining notes are on the crystal's structure and ground state.", "r²SCAN puts the magnetic metals Cr, Fe and Co too low in energy beside many of their compounds, so one that has been made can seem unstable, most of all where that element is among its competing phases.", "r²SCAN can give a metal moments that are too large, or that the real one lacks, and can choose the wrong order."], "structure": {"cell": {"a": 5.244, "c": 4.963}, "sites": [["Ca", "1a", 0, 0, 0], ["La", "1c", 0.5, 0.5, 0], ["Mg", "2e", 0, 0.5, 0.5], ["Co", "1d", 0.5, 0.5, 0.5]], "relaxed_in": "r²SCAN", "starting_structure": "a calculated one from the Alexandria database"}, "values": {"mean_charges_e": {"Ca": 1.12, "La": 0.75, "Mg": 0.69, "Co": -3.25}, "mean_basin_volumes_Å3": {"Ca": 20.8, "La": 29.6, "Mg": 19.3, "Co": 47.6}}, "ground_state": {"method": "r²SCAN", "program": "our DFT code", "energy_above_hull_meV_per_atom": 122, "magnetic_order": "antiferromagnetic"}, "run_times": {"this_property": ["Our DFT code, r²SCAN single point with Bader charges (10 atoms, 7×7×7 k-mesh, spin-polarised): 36 s on 16 vCPUs (AMD EPYC)."]}}